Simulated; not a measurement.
{"formula": "Y3TiPt12", "space_group": "P4/mmm", "property": "optical response and colour of a metal", "method": {"name": "r²SCAN", "program": "dft", "known_error": "In our tests on 21 metals, its reflectance near 633 nm missed the measured one by 4 percentage points in the median, but by 19 to 28 in copper, TiN and AuAl₂, and in an earlier test by 38 in VN."}, "notes": ["The spectrum is that of independent particles, without local fields or spin–orbit coupling. The free electrons' damping isn't calculated, but taken as 0.1 eV. The transitions between bands are smeared by 0.1 eV, and their lifetimes, which would smooth peaks and dips, are left out.", "A reflectance is a flat surface's at normal incidence, and the colour is that of its mirror reflection in daylight. They and ε are means over polarisations. The film is free-standing and has that mean ε, and the sunlight is AM1.5G. The sphere is far smaller than the wavelength, and a value for a range is a mean over photon energy.", "The lowest plasmon is taken as the first energy at which ε₁ rises through zero with an ε₂ under 2, or under 5 if that zero is sharp. The strongest peak of energy loss can lie far higher. Over 8 eV ε₁ often grazes zero, so the plasmon can be many eV wide, and another zero could have counted. Its energy hasn't been tested against measurement."], "values": {"unscreened_plasma_energy_of_free_electrons_eV": 3.74, "least_unscreened_plasma_energy_over_polarisations_eV": 3.33, "polarisation_of_plasmon_and_onset": "across c", "lowest_plasmon_eV": 12.69, "interband_onset_eV": null, "reflectance_percent": {"450 nm": 64, "550 nm": 57, "633 nm": 57, "650 nm": 57}, "permittivity_at_633_nm": {"ε1": 13, "ε2": 32}, "interband_ε2": {"0.5 eV": 23, "0.75 eV": 19, "1 eV": 18, "1.25 eV": 31, "1.5 eV": 26, "2 eV": 32, "3 eV": 22, "5 eV": 10}, "colour_CIELAB": {"L*": 81, "a*": 1, "b*": -5, "C*": 5}, "sunlight_absorbed_by_an_opaque_piece_percent": 43, "daylight_through_a_10_nm_film_percent": 13, "width_of_hyperbolic_range_eV": 0.0, "absorption_of_a_small_sphere_in_water_um2_per_um3": {"400 to 700 nm": 8.1, "700 to 1350 nm": 3.3}, "mean_interband_ε2_from_800_to_2500_nm": 23}, "structure": {"cell": {"a": 4.052, "c": 16.212}, "sites": [["Y", "1a", 0, 0, 0], ["Y", "2g", 0, 0, 0.2542], ["Ti", "1b", 0, 0, 0.5], ["Pt", "1c", 0.5, 0.5, 0], ["Pt", "1d", 0.5, 0.5, 0.5], ["Pt", "2h", 0.5, 0.5, 0.2571], ["Pt", "4i", 0, 0.5, 0.1281], ["Pt", "4i", 0, 0.5, 0.3863]], "relaxed_in": "r²SCAN", "starting_structure": "a calculated one from the Alexandria database"}, "ground_state": {"method": "r²SCAN", "program": "dft", "energy_above_hull_meV_per_atom": 2, "magnetic_order": "none"}, "notes_on_the_results": {"notes": ["The free electrons' plasma energy is 3.74 eV (3.9 across c and 3.3 along c). The plasmon is given for light polarised across c, where the crystal conducts best. That polarisation's ε₁ first rises through zero at 0.76 eV, but with an ε₂ of 22 that is too damped to count as a plasmon. The lowest zero that is sharp, or has little loss, is the plasmon at 12.69 eV.", "Up to 8 eV, the mean ε₂ of the transitions between bands has a local peak of 35 at 2.5 eV. For light polarised across c, the ε₂ of the transitions between bands is already over 1 at 0.3 eV, the lowest energy that is looked at, so no onset is given. A clear window, in which it stays under 1 just above the plasmon, is looked for only where the plasmon lies under 5 eV.", "At 633 nm, depending on the polarisation, it reflects 58% across c and 55% along c, a contrast of 3 points.", "The absorption of a small sphere of it in water has no strong, clear peak between 0.5 and 5 eV, but rises to 53 μm² per μm³ by 5 eV. The sphere's plasmon needs ε₁ near −3.5 and a small ε₂."]}, "run_times": {"this_property": ["r²SCAN single point with independent-particle optics (16 atoms, 256 k-points, 128-point k-mesh for the optics, 292 bands, k·p interpolation between the k-points): 4.3 min on 4 vCPUs (AMD EPYC)."]}}